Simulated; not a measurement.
{"formula": "Cs3La2AcSe6", "space_group": "C2/m", "property": "orbital make-up of the electronic states", "method": {"name": "r²SCAN+rVV10, with Löwdin's projections of the states", "program": "our DFT code", "known_error": "In our tests on 61 crystals, our DFT code and VASP agreed within 0.05 eV on a centre and 1 point on a share nine times in ten, but another choice of orbitals often changes a share by 10 to 60% of itself, and typically moves a centre by 0.1 eV, or by 0.3 for an early metal's d and 0.7 for a metal's p."}, "notes": ["Our DFT code projects the states on free atoms' orbitals, made orthogonal by Löwdin's method, and our own script averages over energy, so counts and shares are approximate.", "A shell's centre is the mean energy of the middle 80% of its filled states, over all its element's atoms, and its marks are the means around their 10% and 90% points. Its count includes its share of the bonds, so a formally empty shell has one too.", "Energies are from the valence-band top, and states are counted down to −12 eV, or −17 for Cs 5p, La 5d, Ac 6d and Se 4p. A shell may have gaps between its marks, so its centre is a mean and needn't be a level. Weight in a distant band can pull a mark far out, and the centre too.", "The shares of the highest filled and the lowest empty state are means over any states that are degenerate with them. Those within 0.3 eV can differ, since a flatter band nearby can outweigh that state.", "The rest of the states lies in shells that aren't named, such as most elements' outer s, or in no orbital, as between the atoms. Most metals' empty p shells aren't projected on, so their neighbours' counts and shares take in part of that weight.", "The empty d shell of Cs isn't projected on, so the other atoms' shares take in part of that weight.", "The d shells of La and Ac are wide enough to take in part of the neighbours' states, so their weight in the filled states can be too high.", "The f shell of La is empty in the free atom, so its count is mixed in from other states, and its weight in the filled states depends much on the projection.", "The f shell of Ac is empty in the free atom, so its count is mixed in from other states, and its weight in the filled states depends much on the projection.", "These states are calculated without spin–orbit coupling, which would split Cs 5p and Se 4p.", "The remaining notes are on the crystal's structure and ground state.", "The gap in r²SCAN+rVV10 is typically 20 to 30% too narrow, by our tests.", "With spin–orbit coupling a gap in r²SCAN+rVV10 is usually too narrow, so it needn't be nearer the real one than the gap without."], "values": {"filled_shells": {"Cs 5p": {"electrons_per_atom": 6.0, "centre_eV": -7.75, "lower_mark_eV": -8.0, "upper_mark_eV": -7.6}, "La 5d": {"electrons_per_atom": 1.7, "centre_eV": null, "lower_mark_eV": null, "upper_mark_eV": -0.7}, "La 4f": {"electrons_per_atom": 0.2, "centre_eV": -0.49, "lower_mark_eV": -2.9, "upper_mark_eV": -0.1}, "Ac 6d": {"electrons_per_atom": 1.8, "centre_eV": null, "lower_mark_eV": null, "upper_mark_eV": -0.7}, "Ac 5f": {"electrons_per_atom": 0.5, "centre_eV": -1.94, "lower_mark_eV": -10.7, "upper_mark_eV": -0.2}, "Se 4p": {"electrons_per_atom": 4.9, "centre_eV": -0.93, "lower_mark_eV": -1.8, "upper_mark_eV": -0.2}}, "shares_within_0.3_eV_of_the_valence_band_top_percent": {"Se 4p": 89, "La 4f": 3, "Ac 5f": 2, "La 5d": 1, "Ac 6d": 1, "the rest": 4}, "shares_within_0.3_eV_of_the_conduction_band_bottom_percent": {"La 5d": 44, "Ac 6d": 22, "Se 4p": 6, "La 4f": 2, "Ac 5f": 1, "the rest": 26}, "shares_of_the_highest_filled_state_percent": {"Se 4p": 90, "La 4f": 5, "Ac 5f": 3, "the rest": 2}, "shares_of_the_lowest_empty_state_percent": {"La 5d": 45, "Ac 6d": 22, "Se 4p": 5, "the rest": 28}}, "structure": {"cell": {"a": 7.799, "b": 13.507, "c": 8.724, "beta": 107.34}, "sites": [["Cs", "2a", 0, 0, 0], ["Cs", "4g", 0, 0.3346, 0], ["La", "4h", 0, 0.1668, 0.5], ["Ac", "2d", 0, 0.5, 0.5], ["Se", "4i", 0.2241, 0, 0.6947], ["Se", "8j", 0.2355, 0.3296, 0.6953]], "relaxed_in": "r²SCAN+rVV10", "starting_structure": "a calculated one from the Alexandria database"}, "ground_state": {"method": "r²SCAN+rVV10", "program": "our DFT code", "energy_above_hull_meV_per_atom": 2, "magnetic_order": "none"}, "notes_on_the_results": {"notes": ["Part of La 5d lies far down, among the s bands, which pull its lower mark down to −10.0 eV, and can pull its centre too, which comes out at −2.02 eV, so neither is given as a value.", "Part of Ac 6d lies far down, among the s bands, which pull its lower mark down to −11.1 eV, and can pull its centre too, which comes out at −2.62 eV, so neither is given as a value.", "The highest energy at which Cs 5p holds most of the states is −7.55 eV, and the next band begins 5.30 eV above that."]}, "run_times": {"this_property": ["Our DFT code, r²SCAN+rVV10 single point with density of states (12 atoms, 48 k-points, 567-point k-mesh for the density of states): 81 s on 16 vCPUs (Intel Xeon)."]}}